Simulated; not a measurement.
{"formula": "Rb3Tl3HgF8", "space_group": "R-3m", "property": "spin–orbit splittings at the band edges", "method": {"name": "r²SCAN with spin–orbit coupling", "program": "dft", "known_error": "In our tests on 11 semiconductors with no atom heavier than tellurium, r²SCAN's split-off energies were typically 5% under the measured ones (in Carrier and Wei, arXiv:cond-mat/0403409), while its gaps are usually too narrow, and its spin splittings have had only one test against measurement (Sakano et al., arXiv:1205.3005)."}, "notes": ["The bands, and so the gap, were made self-consistent with spin–orbit coupling, with no atom moved.", "The crystal has an inversion, which with time reversal keeps every level twofold, so no band's spins are split.", "Coordinates of k are in the reciprocal axes of the conventional cell.", "The remaining notes are on the crystal's structure and ground state.", "Without spin–orbit coupling, the gap in r²SCAN of a halide of Tl or Pb is typically about 10% too narrow."], "values": {"r²SCAN_gap_without_the_coupling_eV": 3.25, "r²SCAN_gap_with_the_coupling_eV": 3.2, "valence_top_at": "zone-boundary point k = (0.5, 0, 0.5)", "conduction_bottom_at": "zone-boundary point k = (0, 0, 1.5)", "valence_spin_splitting_meV": 0, "valence_spin_splitting_coefficient_α_eV_Å": 0, "conduction_spin_splitting_meV": 0, "conduction_spin_splitting_coefficient_α_eV_Å": 0}, "structure": {"cell": {"a": 7.855, "c": 19.058}, "sites": [["Rb", "9d", 0.5, 0, 0.5], ["Tl", "9e", 0.5, 0, 0], ["Hg", "3b", 0, 0, 0.5], ["F", "6c", 0, 0, 0.2499], ["F", "18h", 0.1399, 0.8601, 0.571]], "relaxed_in": "r²SCAN", "starting_structure": "a calculated one from the Alexandria database"}, "ground_state": {"method": "r²SCAN", "program": "dft", "energy_above_hull_meV_per_atom": 59, "magnetic_order": "none"}, "notes_on_the_results": {"notes": ["Without the coupling, neither edge is a threefold level that lies clear of the other bands, so no split-off energy is given."]}, "run_times": {"this_property": ["r²SCAN+SOC single point with band energies (15 atoms, 3×3×3 k-mesh, with a search for the band edges over many further k-points): 13 s on 16 vCPUs (Intel Xeon)."]}}